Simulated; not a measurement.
{"formula": "Fe5NiAl6", "space_group": "Cmmm", "property": "magnetocrystalline anisotropy and orbital moments", "method": {"name": "r²SCAN with spin–orbit coupling, in the projected form, by second variation, summed by tetrahedra", "program": "dft", "known_error": "On 20 ferromagnetic metals in our tests, given their measured structures and orders, it had the measured easy direction for 16 and the anisotropy constant within a factor of two for 10, but another order can reverse its sign. r²SCAN has no unique form for spins that can tilt. On 60 random magnets with small cells, in the DFT code but with smearing, older PAW data and coarser k-meshes, the spin–orbit part in its multicollinear form, which we trust less, differed from the projected form's by a median of 21%, and had the other sign for 6. In the projected form, second variation came within 10% of self-consistent runs for 56 of the 58 of those that had both."}, "notes": ["These values belong to the calculated collinear order, which may well not be the real one, and another order would have others.", "In the calculated order, spins are parallel out to 2.71 Å, and opposed in all of the Fe2–Fe3 pairs at 3.50 Å and in none of the Fe2–Fe2 pairs at 3.78 Å. An element's sites are numbered as they come in the structure. The real crystal's pattern can be another.", "Spin–orbit coupling is added to the collinear state by second variation. In r²SCAN the spin moments within atomic spheres are Fe1 2.53, Fe2 2.50, Fe3 −2.13, Ni −0.07 μB.", "The anisotropy field is 2K/M, the magnetic hardness is √(K/μ₀M²), and the bound on the energy product is for a coercivity as large as that field.", "The anisotropy is for 0 K, and includes the dipolar energy. We haven't tested the orbital moments against measurements.", "The remaining notes are on the crystal's structure and ground state.", "r²SCAN puts the magnetic metals Cr, Fe and Co too low in energy beside many of their compounds, so one that has been made can seem unstable, most of all where that element is among its competing phases.", "r²SCAN can give a metal moments that are too large, or that the real one lacks, and can choose the wrong order."], "caution": "The crystal's structure or ground state is in some doubt; see the notes after the results.", "structure": {"cell": {"a": 3.782, "b": 11.419, "c": 6.991}, "sites": [["Fe", "2a", 0, 0, 0], ["Fe", "4i", 0, 0.3349, 0], ["Fe", "4j", 0, 0.3338, 0.5], ["Ni", "2d", 0, 0, 0.5], ["Al", "4l", 0, 0.5, 0.2622], ["Al", "8n", 0, 0.1661, 0.2581]], "relaxed_in": "r²SCAN", "starting_structure": "a calculated one from the Alexandria database"}, "values": {"anisotropy_constant_MJ_per_m3": 0.14, "anisotropy_energy_meV_per_magnetic_atom": 0.026, "easy_axis": "a", "hard_axis": "c", "direction_is_clear_of_the_k_point_error": true, "anisotropy_field_T": 1.6, "magnetic_hardness_parameter": 1.85, "bound_on_the_energy_product_kJ_per_m3": 10, "spin_magnetisation_T": 0.23, "orbital_moments_μB": {"spins along a": {"Fe1": 0.057, "Fe2": 0.058, "Fe3": 0.061, "Ni": 0.004}, "spins along b": {"Fe1": 0.056, "Fe2": 0.056, "Fe3": 0.055, "Ni": 0.005}}}, "ground_state": {"method": "r²SCAN", "program": "dft", "energy_above_hull_meV_per_atom": 44, "magnetic_order": "ferrimagnetic"}, "notes_on_the_results": {"notes": ["The easiest direction is a. Spins along b cost 0.0264 meV per magnetic atom more, and along c, the hardest, 0.1552. The barrier between the first two is K = 0.140 MJ/m³, to within about 0.015 from the k-points and how they are summed.", "In meV per magnetic atom, the energy along b less that along a is made of +0.0242 from spin–orbit coupling in second variation with smearing, +0.0008 from removing the smearing and +0.0014 from the dipolar fields between the atoms (without a sample's shape). Half the change in each element's spin–orbit energy is Fe +0.0334, Ni −0.0098, Al +0.0008. That splits what two elements cause together equally between them, and would add up to the first part if second order were exact.", "Orbital moments are means over a site's atoms, projected on orthogonalised (Löwdin) atomic orbitals, in second variation, and positive where parallel to the atom's spin.", "The dipolar part is summed over the spin density of the run without spin–orbit coupling. It leaves out each atom's field on itself, taking an atom to be all the points that lie nearest to it. With touching spheres as the atoms, it would be +0.0015 meV per magnetic atom, in place of +0.0014.", "In its projected form, r²SCAN sees the spin density only along the direction that is being tested, so a tilt of the spins away from that direction has no exchange field.", "The finest k-mesh has 2,400 points. The directions' energies are summed on it by tetrahedra, which have no smearing but converge more slowly with the k-mesh. The density, the spin and orbital moments and the elements' shares have a Gaussian smearing of 0.1 eV. The PAW data and the cutoff, of 561 eV, are the defaults of the DFT code.", "The remaining notes are on the crystal's structure and ground state.", "The crystal's relaxation moved far from the starting structure."]}, "run_times": {"this_property": ["r²SCAN single point (12 atoms, 300 k-points, spin-polarised): 24 s on 4 vCPUs (Intel Xeon).", "NumPy and SciPy, dipolar sum over the spin density: 6 s on 4 vCPUs (Intel Xeon).", "r²SCAN single point with force-theorem magnetic anisotropy, continued from the converged state (12 atoms, 300 k-points, 2,400-point k-mesh for the non-self-consistent bands, spin-polarised): 4.4 min on 4 vCPUs (Intel Xeon).", "Together these used 19 vCPU-minutes."]}}